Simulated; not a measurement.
{"formula": "Cu2(OH)3Cl", "space_group": "Pnma", "property": "magnetic ground state among collinear orders", "method": {"name": "r²SCAN", "program": "dft", "known_error": "On insulators without a U in our tests, it told rightly whether a magnet has a net moment or is an antiferromagnet in 124 of 135, missed measured ordered moments by 0.4 μB on average, and gave an order to 9 of 22 that really have none. Its competing phases and elements may have used any of our builds. Put on one zero, their energies agreed within 0.13 meV per atom in nine of ten, but about one magnetic run in fifty ended in another state."}, "notes": ["The moments are spins alone, and a site's is that within a sphere whose radius is about 0.4 of its atom's shortest bond.", "A label such as Cu1 counts that element's sites, in the structure's order."], "caution": "Some of these results are doubtful; see the notes after them.", "structure": {"cell": {"a": 6.015, "b": 6.902, "c": 9.066}, "sites": [["Cu", "4a", 0, 0, 0], ["Cu", "4c", 0.1865, 0.25, 0.2568], ["O", "4c", 0.144, 0.25, 0.9941], ["O", "8d", 0.0626, 0.5679, 0.7894], ["H", "4c", 0.2944, 0.25, 0.9545], ["H", "8d", 0.0765, 0.0459, 0.7253], ["Cl", "4c", 0.1408, 0.25, 0.5617]], "relaxed_in": "r²SCAN", "starting_structure": "a measured one from the Crystallography Open Database"}, "values": {"magnetic_order": "antiferromagnetic", "kind_of_order_is_decided_in_this_method": true, "net_moment_μB_per_formula_unit": 0.0, "site_moments_μB": {"Cu1": [0.66, -0.66], "Cu2": [0.69, -0.69], "O2": [0.03, -0.03]}, "list_of_orders": [{"order": "spins opposed in all of the Cu2–Cu2 pairs at 3.00 Å, none of the Cu1–Cu1 pairs at 5.47 Å and all of the Cu2–Cu2 pairs at 5.76 Å", "energy_meV_per_magnetic_atom": -20}, {"order": "spins opposed in all of the Cu2–Cu2 pairs at 3.00 Å, all of the Cu1–Cu1 pairs at 5.47 Å and all of the Cu2–Cu2 pairs at 5.76 Å", "energy_meV_per_magnetic_atom": -19.8}, {"order": "the ground state's order (spins opposed in all of the Cu2–Cu2 pairs at 3.00 Å, none of the Cu1–Cu1 pairs at 5.47 Å and none of the Cu2–Cu2 pairs at 5.76 Å)", "energy_meV_per_magnetic_atom": -19.7}, {"order": "parallel spins", "energy_meV_per_magnetic_atom": 0}]}, "measured": ["The measured magnetic order is antiferromagnetic, on a mineral crystal, at low temperature (quoted by Zhao et al., arXiv:1904.03798, 2019).", "A real order can be non-collinear, or repeat over a longer distance than any of the few arrangements that are calculated."], "ground_state": {"method": "r²SCAN", "program": "dft", "energy_above_hull_meV_per_atom": 0}, "notes_on_the_results": {"notes": ["By their coarse meshes of k-points, the list's energies can be several meV off.", "Spins are opposed in all of the Cu2–Cu2 pairs at 3.01 Å and in half of the Cu1–Cu2 pairs at 3.11 Å.", "This is the lowest state found from 37 collinear starts. The list's distances and energies, per Cu, are from rougher runs with fewer k-points, on the structure relaxed from parallel spins. With the two compared states relaxed and with the full k-points, this state lies 23 meV per Cu below parallel spins. The order that is lowest in the list has no final run to set against this one, so the pattern of the opposed spins is in doubt. The list leaves out further states, from −19.7 up.", "In its magnetic order, a distortion shifts atoms by up to 0.02 Å, which is averaged out in the structure that is given.", "Without a U, the gap in r²SCAN of a compound with moments on an open d shell can be several times too narrow."]}}